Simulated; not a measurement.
{"formula": "Nb3AsTe3", "space_group": "P6_3/m", "property": "electric field gradients and quadrupole couplings", "method": {"name": "r²SCAN", "program": "dft", "known_error": "In our tests on 74 crystals, 83 quadrupole couplings of various elements lay typically 10% from the measured ones, and within 25% four times in five, though small ones can be far off."}, "notes": ["The gradients are for atoms at rest. Vzz is the tensor's principal value of largest size. A coupling is the size of eQVzz/h, for the isotope's tabulated quadrupole moment Q (Stone, IAEA, INDC(NDS)-0833, 2021).", "Spin–orbit coupling is left out, which can move the gradients at and beside Te. In our tests it moved some heavy elements' by next to nothing, and Bi's in Bi₂Se₃ by over half."], "caution": "Some of these results are doubtful; see the notes after them.", "structure": {"cell": {"a": 10.495, "c": 3.581}, "sites": [["Nb", "6h", 0.5043, 0.1256, 0.25], ["As", "2c", "1/3", "2/3", 0.25], ["Te", "6h", 0.3305, 0.2788, 0.25]], "relaxed_in": "r²SCAN", "starting_structure": "a calculated one from the Materials Project"}, "values": {"sites": {"Nb": {"Vzz_1e21_V_per_m2": -1.22, "asymmetry": 0.53, "isotope": "93Nb", "quadrupole_coupling_size_MHz": 9.42, "highest_NQR_line_MHz": 1.53}, "As": {"Vzz_1e21_V_per_m2": 0.26, "asymmetry": 0.0, "Vzz_axis": "along c", "isotope": "75As", "quadrupole_coupling_size_MHz": 1.95, "highest_NQR_line_MHz": 0.974}, "Te": {"Vzz_1e21_V_per_m2": -13.8, "asymmetry": 0.03}}}, "ground_state": {"method": "r²SCAN", "program": "dft", "energy_above_hull_meV_per_atom": 0, "magnetic_order": "none"}, "notes_on_the_results": {"notes": ["At As, a coarser mesh of k-points changes the gradient by 21%.", "By Löwdin's projections, As's p orbital along the axis of Vzz holds 1.22 electrons, and the two across it 1.25 each on average. These counts move charge from anions to cations, so they compare only between sites with like neighbours, and to about 0.03 electron. In our tests an imbalance of under 0.2 electron followed the gradient poorly.", "At Nb and Te, a coarser mesh of k-points may change the gradient by up to a quarter, or by 0.04 × 10²¹ V/m² where it is small."]}, "run_times": {"this_property": ["r²SCAN single point with electric field gradients, 2 runs (14 atoms): 10 s (350 k-points) and 14 s (648 k-points) on 16 vCPUs (AMD EPYC).", "r²SCAN single point (14 atoms, 350 k-points): 13 s on 16 vCPUs (AMD EPYC).", "Together these used 9.9 vCPU-minutes."]}}